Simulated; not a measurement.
{"formula": "RbLaF4", "space_group": "Pnma", "property": "dielectric response", "method": {"name": "r²SCAN perturbation theory, at 0 K", "program": "dft", "known_error": "In our tests against measurements, in r²SCAN, electronic permittivities of main-group and closed-shell compounds were typically 4% too high (65 crystals), and static ones under 20 were 4% off (85, mostly measured at room temperature)."}, "notes": ["The indices and the reflectance, at normal incidence, hold well below the gap and above the vibrations, and the polarisability is by Clausius and Mossotti's relation. A single permittivity is a mean over directions, and the single index and the reflectance follow from the mean electronic permittivity. The principal indices are listed lowest first, and the birefringence is their spread.", "Tensors have x along a and y in the plane of a and b, and a Born tensor is that of the atom at its site's listed position, with a row for each direction of the field. An element's sites are numbered in the structure's order.", "The listed frequencies are harmonic, at Γ and transverse, with each degenerate set given once. Stability away from Γ wasn't calculated.", "The remaining notes are on the crystal's structure and ground state.", "The gap of a halide in r²SCAN is typically 25 to 35% too narrow, by our tests."], "values": {"static_permittivity": 8.24, "electronic_permittivity": 2.38, "ionic_permittivity": 5.85, "refractive_index": 1.54, "principal_refractive_indices": [1.531, 1.542, 1.559], "birefringence": 0.028, "reflectance_below_the_gap": 0.046, "electronic_polarisability_Å3_per_formula_unit": 7.58, "static_permittivity_tensor": [[7.74, 0, 0], [0, 10.0, 0], [0, 0, 6.98]], "electronic_permittivity_tensor": [[2.38, 0, 0], [0, 2.43, 0], [0, 0, 2.34]], "born_charges_e": [{"site": "Rb", "mean": 1.27, "tensor": [[1.28, 0, 0.05], [0, 1.12, 0], [0.09, 0, 1.41]]}, {"site": "La", "mean": 3.87, "tensor": [[3.8, 0, 0.1], [0, 4.31, 0], [0.11, 0, 3.49]]}, {"site": "F1", "mean": -1.24, "tensor": [[-1.08, 0, -0.3], [0, -1.01, 0], [-0.32, 0, -1.64]]}, {"site": "F2", "mean": -1.3, "tensor": [[-1.04, 0, -0.24], [0, -1.68, 0], [-0.24, 0, -1.17]]}, {"site": "F3", "mean": -1.29, "tensor": [[-1.48, 0, 0.3], [0, -1.36, 0], [0.29, 0, -1.02]]}, {"site": "F4", "mean": -1.31, "tensor": [[-1.49, 0, -0.31], [0, -1.37, 0], [-0.29, 0, -1.07]]}], "infrared_active_frequencies_cm-1": [40, 61, 65, 89, 109, 109, 135, 150, 160, 180, 190, 198, 205, 211, 211, 214, 263, 263, 266, 275, 278, 286, 292, 299, 397, 400, 403], "permittivity_that_each_adds": [0.05, 0.19, 0.01, 0.0, 0.44, 0.04, 0.07, 0.29, 0.03, 0.76, 1.35, 0.0, 0.2, 1.21, 0.0, 0.01, 0.0, 0.21, 0.32, 0.01, 0.14, 0.22, 0.17, 0.11, 0.0, 0.0, 0.0], "other_optical_frequencies_cm-1": [35, 44, 59, 59, 62, 83, 90, 92, 95, 111, 121, 135, 151, 156, 180, 180, 189, 190, 190, 193, 207, 208, 215, 224, 228, 228, 232, 247, 261, 263, 265, 265, 274, 275, 296, 300, 300, 306, 318, 320, 384, 394], "highest_polar_longitudinal_frequency_cm-1": 411}, "structure": {"cell": {"a": 6.466, "b": 3.858, "c": 16.136}, "sites": [["Rb", "4c", 0.2237, 0.25, 0.2009], ["La", "4c", 0.2519, 0.25, 0.9413], ["F", "4c", 0.0957, 0.25, 0.8108], ["F", "4c", 0.1085, 0.25, 0.3692], ["F", "4c", 0.1344, 0.25, 0.5375], ["F", "4c", 0.4997, 0.25, 0.4436]], "relaxed_in": "r²SCAN", "starting_structure": "a measured one from the Crystallography Open Database"}, "ground_state": {"method": "r²SCAN", "program": "dft", "energy_above_hull_meV_per_atom": 0, "magnetic_order": "none"}, "notes_on_the_results": {"notes": ["Of the 5.85 that the ions add to the mean permittivity, 1.35 comes from the vibration at 190 cm⁻¹ (kinetic energy 83% F and 14% La), 1.21 from that at 211 cm⁻¹ (77% F and 22% La) and 0.76 from that at 180 cm⁻¹ (88% F and 12% La). The lowest vibration that adds 0.1 or more is at 61 cm⁻¹ (67% Rb and 24% La), and adds 0.19. The polar vibrations' mean frequency, weighted by what each adds and taken over inverse squares, is 162 cm⁻¹. That leaves out those under 61 cm⁻¹, which together add only 0.05.", "The lowest optical vibration's kinetic energy is 70% La and 30% F, and the highest one's 77% F and 23% La.", "The structure's symmetry forbids piezoelectricity."]}, "run_times": {"this_property": ["r²SCAN DFPT Γ-point phonons, permittivity and Born charges with their ground state (24 atoms, 24 k-points, further k-points of its own for the field's response): 56 s on 16 vCPUs (AMD EPYC)."]}}